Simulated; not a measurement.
{"formula": "Ti5Fe4Pt", "space_group": "P4/mmm", "property": "magnetic ground state among collinear orders", "method": {"name": "r²SCAN", "program": "dft", "known_error": "On metals of V to Ni other than oxides and halides in our tests, it told rightly whether a magnet has a net moment or is an antiferromagnet in 82 of 96, made strong magnets' net moments 14% too large on average, and gave moments to 13 of 22 that have no magnetic order. Its competing phases and elements may have used any of our builds. Put on one zero, their energies agreed within 0.13 meV per atom in nine of ten, but about one magnetic run in fifty ended in another state."}, "notes": ["The moments are spins alone, and a site's is that within a sphere whose radius is about 0.4 of its atom's shortest bond.", "A label such as Ti1 counts that element's sites, in the structure's order.", "The values with spin–orbit coupling rest on a further run, with no atom moved and the spins started along c. All the others leave it out.", "The polarisation is averaged over about 0.1 eV.", "Moments that are too large can reverse the polarisation's sign, as they do in iron.", "r²SCAN puts the magnetic metals Cr, Fe and Co too low in energy beside many of their compounds, so one that has been made can seem unstable, most of all where that element is among its competing phases.", "In our tests r²SCAN made most magnetic metals' net moments too large, a few by over half. A weak moment can be several times too large, and even a large one may not be real."], "caution": "Some of these results are doubtful; see the notes after them.", "values": {"magnetic_order": "ferrimagnetic", "kind_of_order_is_decided_in_this_method": false, "net_moment_μB_per_formula_unit": 2.22, "magnetisation_T": 0.19, "site_moments_μB": {"Ti1": -0.9, "Ti2": -0.82, "Ti3": -0.48, "Fe1": 1.96, "Fe2": 1.81, "Pt": 0.05}, "spin_polarisation_at_fermi_level_percent": 3, "with_spin_orbit": {"sizes_of_spin_moments_μB": {"Ti": {"from": 0.48, "to": 0.89}, "Fe": {"from": 1.76, "to": 1.91}}, "net_spin_moment_μB_per_formula_unit": 2.07}, "without_it_on_the_same_k_points": {"sizes_of_spin_moments_μB": {"Ti": {"from": 0.48, "to": 0.89}, "Fe": {"from": 1.77, "to": 1.91}}, "net_spin_moment_μB_per_formula_unit": 2.06}, "list_of_orders": [{"order": "the ground state's order (spins opposed in all of the Fe1–Ti2 pairs at 2.60 Å, all of the Fe1–Ti1 pairs at 2.62 Å, none of the Fe1–Fe1 pairs at 3.00 Å, none of the Fe1–Fe2 pairs at 3.03 Å and none of the Fe2–Fe2 pairs at 6.11 Å)", "energy_meV_per_magnetic_atom": 0}, {"order": "spins opposed in all of the Fe1–Ti2 pairs at 2.60 Å, all of the Fe1–Ti1 pairs at 2.62 Å, none of the Fe1–Fe1 pairs at 3.00 Å, none of the Fe1–Fe2 pairs at 3.03 Å and all of the Fe2–Fe2 pairs at 6.11 Å", "energy_meV_per_magnetic_atom": 0.8}, {"order": "spins opposed in all of the Fe1–Ti2 pairs at 2.60 Å, all of the Fe1–Ti1 pairs at 2.62 Å, none of the Fe1–Fe1 pairs at 3.00 Å, half of the Fe1–Fe2 pairs at 3.03 Å and all of the Fe2–Fe2 pairs at 6.11 Å (0.8 μB on only 2/3 of the Ti)", "energy_meV_per_magnetic_atom": 42}]}, "structure": {"cell": {"a": 3.032, "c": 15.175}, "sites": [["Ti", "1a", 0, 0, 0], ["Ti", "2g", 0, 0, 0.1961], ["Ti", "2g", 0, 0, 0.3889], ["Fe", "2h", 0.5, 0.5, 0.0989], ["Fe", "2h", 0.5, 0.5, 0.2986], ["Pt", "1d", 0.5, 0.5, 0.5]], "relaxed_in": "r²SCAN", "starting_structure": "a calculated one from the Alexandria database"}, "ground_state": {"method": "r²SCAN", "program": "dft", "energy_above_hull_meV_per_atom": 42}, "notes_on_the_results": {"notes": ["By their coarse meshes of k-points, the list's energies can be several meV off.", "The magnetic order is undecided, since the lowest states are too close to rank with confidence. One of them has opposed spins and no net moment, and the values are for another.", "No state is clearly lower than this one, of those found from 64 collinear starts. The list's distances and energies, per Fe, are from rougher runs with fewer k-points, on the structure relaxed from parallel spins. Some spins of a parallel start turned over by themselves, so there is no relaxed parallel state to compare with. The list leaves out further states, from +46 up."]}}